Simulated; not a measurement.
{"formula": "NaCu2TeCl8", "space_group": "P-1", "property": "refractive index and optical absorption", "method": {"name": "r²SCAN+rVV10 by independent particles, moved to HSE06's gap, without excitons, local fields, phonons or spin–orbit coupling", "program": "dft", "known_error": "We have no test on magnets, and in our tests on 54 other crystals with direct gaps over 1.2 eV, it missed the refractive index measured below the gap by 3% on average."}, "notes": ["The onsets share the error of HSE06's gap. In our tests on 44 magnetic insulators of 3d metals, HSE06 missed the measured gap, mostly an edge of absorption, by 0.7 eV on average, and was usually too wide.", "Coordinates of k are in the reciprocal axes of the conventional cell.", "The remaining notes are on the crystal's structure and ground state.", "r²SCAN binds monovalent Cu in halides too weakly against divalent Cu and the metal, by 0.3 to 0.5 eV for each Cu atom in our tests against measurement. So it makes the real CuCl, CuBr and CuI unstable, and halides with less Cu too stable.", "Without a U, the gap in r²SCAN+rVV10 of a compound with moments on an open d shell can be several times too narrow.", "r²SCAN+rVV10 can choose the wrong magnetic order, or give one to a crystal that really has none."], "caution": "Some of these results are doubtful; see the notes after them.", "structure": {"cell": {"a": 6.207, "b": 6.395, "c": 7.979, "alpha": 108.67, "beta": 89.54, "gamma": 102.61}, "sites": [["Na", "1a", 0, 0, 0], ["Cu", "2i", 0.5319, 0.3478, 0.8227], ["Te", "1b", 0, 0, 0.5], ["Cl", "2i", 0.1061, 0.7364, 0.2033], ["Cl", "2i", 0.116, 0.7732, 0.6743], ["Cl", "2i", 0.3932, 0.2542, 0.5434], ["Cl", "2i", 0.4323, 0.2695, 0.0681]], "relaxed_in": "r²SCAN+rVV10", "starting_structure": "a calculated one from the Alexandria database"}, "values": {"refractive_index_at_long_wavelengths": 2.43, "electronic_permittivity": 5.93, "refractive_index_at_589_nm": 2.1, "refractive_index_at_589_nm_by_polarisation": {"at 50° from c": 1.96, "at 37° from b": 2.12, "at 18° from a": 2.22}, "birefringence_at_long_wavelengths": 0.755, "birefringence_at_589_nm": 0.266, "abbe_number": null, "onset_of_direct_absorption_at_1_per_μm_eV": 0.87, "onset_above_band_gap_eV": 0.06, "onset_of_direct_absorption_at_10_per_μm_eV": 0.89, "direct_absorption_at_589_nm_per_μm": 1.4, "efficiency_of_an_ideal_solar_cell_0.5_μm_thick_by_direct_absorption_percent": 21.2}, "ground_state": {"method": "r²SCAN+rVV10", "program": "dft", "energy_above_hull_meV_per_atom": 43, "magnetic_order": "ferromagnetic", "kind_of_order_is_decided_in_this_method": false}, "notes_on_the_results": {"notes": ["Every transition is moved up by 0.58 eV, which makes the least direct gap 0.87 eV, as in HSE06. The band gap in HSE06 is 0.82 eV, and without phonons nothing is absorbed between the two.", "The transition across r²SCAN+rVV10's least direct gap, at the zone-boundary point k = (0.5, −0.5, 0), is weak: its Kane energy 2|p|²/m is 0.11 eV, as a mean over polarisations. The first transition at that point whose mean Kane energy is 1 eV or more lies 2.27 eV higher. But absorption is strong just above that gap, so the transition across the least direct gap doesn't describe the edge.", "Some polarisation reaches 1 per μm at 0.87 eV, and at 1.36 eV all of them do, a spread of 0.48 eV. The first polarisation lies at 44° from c and the last at 23° from c, 56° apart.", "Up to 8 eV, the mean ε₂, smoothed by 0.1 eV, has peaks of 5.7 at 1.0 eV, 3.8 at 3.3 eV, 3.7 at 5.3 eV and 4.3 at 6.4 eV.", "Light of 589 nm lies above the direct gap, so the index there is the real part of a complex one, which we haven't tested and which can change fast with the wavelength. The mean index rises by 0.3137 from 656 to 486 nm, for an Abbe number of 3.5, which doesn't count, since the crystal absorbs at or near those wavelengths.", "Sunlight (AM1.5G) offers 53.4 mA/cm² above the band gap of 0.82 eV, of which a film 500 nm thick on a mirror, with no reflection at its front, absorbs 43.5 by direct transitions. With only the radiative loss of a perfect absorber with that gap, a film's efficiency would be 21.2%. That is as uncertain as the absorption near the edge.", "The shift exceeds the gap that it corrects, so the strength of the absorption near the edge is uncertain. Where that absorption is strong, the index is uncertain too, even at long wavelengths. In a magnet one shift for all transitions is crude, and those within an ion's own shell, which colour many such crystals, are missing. If p, d or f levels of Te form a band edge, spin–orbit coupling mixes them, which can brighten a weak or forbidden transition, though not one that parity forbids, and can shrink the spread between polarisations.", "The remaining notes are on the crystal's structure and ground state.", "The crystal's relaxation moved far from the starting structure.", "The crystal's strongest bonds, judged by their lengths, formed layers before its relaxation, and now form a three-dimensional network.", "The magnetic order is undecided, since the lowest states are too close to rank with confidence.", "The gap depends on the order: in r²SCAN+rVV10 and on the same k-points, another state, with opposed spins and no net moment, has a gap that is 0.11 eV wider."]}, "run_times": {"this_property": ["HSE06 single point with band energies, 5 runs (12 atoms, 24 k-points, spin-polarised): from 47 s (bands at 7 k-points) to 2.0 min (bands at 15 k-points) on 16 vCPUs (Intel Xeon), summing to 6.4 min.", "PBEsol+U single point, 2 runs (12 atoms, 12 k-points, spin-polarised): 7 to 9 s each on 4 vCPUs (Intel Xeon).", "PBEsol+U search for the lowest filling of the orbitals (12 atoms, 12 k-points, spin-polarised, light settings): 92 s on 4 vCPUs (Intel Xeon).", "r²SCAN+rVV10 single point with independent-particle optics (12 atoms, 144 k-points, 72-point k-mesh for the optics, 114 bands, k·p interpolation between the k-points, spin-polarised): 59 s on 16 vCPUs (Intel Xeon).", "r²SCAN+rVV10 single point with independent-particle optics (12 atoms, 144 k-points, 1 k-point for the optics, 16 empty bands, spin-polarised): 40 s on 16 vCPUs (AMD EPYC).", "Together these used 2.3 vCPU-hours."]}}